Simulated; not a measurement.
{"formula": "K2PdS2", "space_group": "Immm", "property": "lattice thermal conductivity", "of": {"temperature_K": 300}, "method": {"name": "the phonons' Boltzmann equation with three-phonon, four-phonon and isotope scattering, and wave-like tunnelling between branches, on forces from r²SCAN", "program": "The DFT code, phono3py 4.13 and FourPhonon 1.3, with our own scripts for the force constants", "known_error": "In our test of r²SCAN near 300 K on 44 crystals that are bonded in three dimensions, it lay typically 13% above single crystals' measured values and 50% above polycrystals', and one in ten was off by a factor of 2."}, "notes": ["The crystal is taken as perfectly ordered, and any mixing of its elements on one kind of site, as in a solid solution, would usually lower the conductivity, and greatly if their masses differ widely.", "The conductivity is a mean over directions, for the perfect lattice as it is at 0 K, whether or not that survives to this temperature.", "The force constants were fitted to the forces in 138 randomly displaced supercells, with Born charges found by perturbation theory with r²SCAN.", "The strongest bonds set the cubic forces' share, which says little of a loosely held atom.", "The carriers' medians are weighted by the heat that each mode carries, and that of the free path needn't be the product of the other two. These medians follow whichever modes still carry the heat, so more scattering can raise them.", "The carriers' speed along a direction is only its part that way, and the figures that name no direction are of the mean.", "Branches are counted from the lowest at each wavevector.", "The phonons' mesh has 2,926 wavevectors, and a listed mode's share of the heat is that of all its equivalent wavevectors together. The modes nearest Γ also stand for the longer waves that the mesh misses, so their shares, and those of the lowest frequencies, depend on the mesh.", "Tunnelling between branches is in the conductivity, and is left out of the shares of the heat and of the medians.", "Wavevectors q are in the reciprocal axes of the conventional cell.", "The remaining notes are on the crystal's structure and ground state.", "The gap in r²SCAN is typically 20 to 30% too narrow, by our tests."], "caution": "The crystal's structure or ground state is in some doubt; see the notes after the results.", "structure": {"cell": {"a": 3.614, "b": 7.143, "c": 9.363}, "sites": [["K", "4i", 0, 0, 0.3085], ["Pd", "2b", 0, 0.5, 0.5], ["S", "4g", 0, 0.2172, 0]], "relaxed_in": "r²SCAN", "starting_structure": "a calculated one from the Materials Project"}, "values": {"conductivity_W_per_m_K": 3.6, "conductivity_by_axis_W_per_m_K": {"a": 7.0, "b": 1.9, "c": 1.9}, "isotopically_pure_conductivity_W_per_m_K": 3.7, "conductivity_in_100_nm_grains_W_per_m_K": 2.9, "conductivity_by_axis_within_one_100_nm_grain_W_per_m_K": {"a": 5.7, "b": 1.4, "c": 1.4}, "frequency_below_which_heat_is_carried_in_100_nm_grains_cm-1": {"50%": 78, "90%": 150}, "percent_of_heat_by_the_lowest_three_branches_in_100_nm_grains": 60, "lattice_thermal_diffusivity_mm2_per_s": 2.3, "isochoric_heat_capacity_MJ_per_m3_K": 1.61, "heat_carriers": {"median_free_path_nm": 14, "median_speed_km_per_s": 2.4, "median_lifetime_ps": 5.6, "percent_of_heat_capacity_that_carries_half_the_heat": 2.9}, "heat_carriers_along_the_best_direction": {"median_speed_km_per_s": 2.2, "median_lifetime_ps": 4.9, "percent_of_heat_capacity_that_carries_half_the_heat": 2.8}, "heat_carriers_along_the_worst_direction": {"median_speed_km_per_s": 1.7, "median_lifetime_ps": 8.1, "percent_of_heat_capacity_that_carries_half_the_heat": 0.6}, "frequency_below_which_heat_is_carried_cm-1": {"50%": 68, "90%": 134}, "percent_of_heat_by_frequency_cm-1": {"0 to 20": 9, "20 to 40": 19, "40 to 60": 16, "60 to 80": 17, "80 to 100": 10, "100 to 120": 14, "120 to 140": 6, "140 to 160": 2, "160 to 180": 3, "over 180": 4}, "percent_of_heat_by_branch": {"1": 19, "2": 24, "3": 24, "4": 5, "5": 5, "6": 8, "7 to 15": 15}, "modes_that_carry_the_most_heat": [{"branch": 3, "at": "q = (1/19, 0, 0)", "equivalent_wavevectors": 2, "frequency_cm-1": 28, "speed_km_per_s": 5.7, "lifetime_ps": 58, "percent_of_heat": 2.4}, {"branch": 3, "at": "q = (1/19, 0, 1/7)", "equivalent_wavevectors": 4, "frequency_cm-1": 30, "speed_km_per_s": 4.9, "lifetime_ps": 31, "percent_of_heat": 1.7}, {"branch": 3, "at": "q = (0, 1/11, 0)", "equivalent_wavevectors": 2, "frequency_cm-1": 18, "speed_km_per_s": 4.2, "lifetime_ps": 88, "percent_of_heat": 1.7}, {"branch": 2, "at": "q = (0, 1/11, 1/7)", "equivalent_wavevectors": 4, "frequency_cm-1": 17, "speed_km_per_s": 2.6, "lifetime_ps": 89, "percent_of_heat": 1.3}, {"branch": 2, "at": "q = (1/19, 1/11, 0)", "equivalent_wavevectors": 4, "frequency_cm-1": 18, "speed_km_per_s": 2.8, "lifetime_ps": 73, "percent_of_heat": 1.2}, {"branch": 3, "at": "q = (0, 0, 1/7)", "equivalent_wavevectors": 2, "frequency_cm-1": 22, "speed_km_per_s": 4.2, "lifetime_ps": 43, "percent_of_heat": 1.0}, {"branch": 2, "at": "q = (1/19, 0, 1/7)", "equivalent_wavevectors": 4, "frequency_cm-1": 21, "speed_km_per_s": 3.2, "lifetime_ps": 40, "percent_of_heat": 0.9}, {"branch": 1, "at": "q = (1/19, 1/11, 1/7)", "equivalent_wavevectors": 8, "frequency_cm-1": 20, "speed_km_per_s": 2.4, "lifetime_ps": 39, "percent_of_heat": 0.9}], "heat_capacity_weighted_anharmonic_linewidth_percent_of_frequency": 2.0, "cubic_forces_at_classical_thermal_displacements_percent_of_harmonic": 21, "four_phonon_percent_of_heat_carrying_phonons_scattering": 14, "tunnelling_percent_of_conductivity": 3}, "ground_state": {"method": "r²SCAN", "program": "dft", "energy_above_hull_meV_per_atom": 0, "magnetic_order": "none"}, "notes_on_the_results": {"notes": ["The conductivity would be 21% higher without four-phonon scattering, and 4% lower in the relaxation-time approximation.", "Our own correction for the longest sound waves, which phono3py's mesh samples poorly, gives 7% of the conductivity.", "The grains' walls are taken to scatter every phonon. The conductivity in grains includes 0.11 W/(m K) of tunnelling, which was calculated again with the walls' scattering added to the modes' widths. The values by axis within one grain include tunnelling.", "Tunnelling isn't calculated again for the mean values without four-phonon scattering and with one isotope of each element, but is held at 0.11 W/(m K).", "By the fitted force constants, the lowest optical mode at Γ is 88 cm⁻¹, moving the atoms mostly along a, with 100% of its kinetic energy on K; and the lowest mode of the waves that double the cell, at the zone-boundary point q = (0, 0, 1), is 45 cm⁻¹, moving the atoms mostly along a, with 49% of its kinetic energy on Pd, 31% on S and 20% on K. A mode can be low because its atoms are heavy, so these shares needn't show which atom is held most loosely.", "A separate calculation of its harmonic spectrum, by frozen waves, found no imaginary mode at its own wavevectors.", "The remaining notes are on the crystal's structure and ground state.", "Learned potentials relaxed some other structures of this formula and put them higher, and DFT didn't calculate them, so one may still be lower."]}, "run_times": {"this_property": ["Drawing of randomly displaced supercells: 1 s on 4 vCPUs (AMD EPYC).", "r²SCAN single point, 138 runs: from 11 s (20 atoms, 12 k-points) to 32 s (30 atoms, 12 k-points) on 4 vCPUs (AMD EPYC), summing to 45 min.", "r²SCAN single point, 4 runs (30 atoms): from 14 s (24 k-points) to 23 s (3×3×3 k-mesh) on 16 vCPUs, summing to 68 s.", "r²SCAN DFPT permittivity and Born charges with their ground state (5 atoms, 135 k-points, further k-points of its own for the field's response): 57 s on 4 vCPUs (AMD EPYC).", "phono3py and FourPhonon, phonon Boltzmann transport with three-phonon scattering and randomly sampled four-phonon processes, after a fit of force constants to given forces (5 atoms, 2,926 three-phonon q-points): 7.4 min on 16 vCPUs (Intel Xeon).", "Together these used 5.4 vCPU-hours."]}}